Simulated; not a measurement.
{"formula": "C6H6CuN8O4", "space_group": "P2_1/c", "property": "refractive index and optical absorption", "method": {"name": "r²SCAN+rVV10 by independent particles, moved to HSE06's gap, without excitons, local fields, phonons or spin–orbit coupling", "program": "dft", "known_error": "We have no test on magnets, and in our tests on 54 other crystals with direct gaps over 1.2 eV, it missed the refractive index measured below the gap by 3% on average."}, "notes": ["In a magnet one shift for all transitions is crude, and those within an ion's own shell, which colour many such crystals, are missing. Local fields would lower the index and the absorption most for light polarised perpendicular to its layers. In our tests on four layered semiconductors, that index less the one within the layers was 0.2 to 0.6 too high, so a large birefringence may be half the real one, and a small one many times too small or of the wrong sign.", "The onsets share the error of HSE06's gap. In our tests on nine magnetic oxides of copper, HSE06's gap was always wider than the measured one, by 1.4 eV on average.", "The remaining notes are on the crystal's structure and ground state.", "Without a U, the gap in r²SCAN+rVV10 of a compound with moments on an open d shell can be several times too narrow.", "r²SCAN+rVV10 can choose the wrong magnetic order, or give one to a crystal that really has none."], "caution": "The crystal's structure or ground state is in some doubt; see the notes after the results.", "values": {"refractive_index_at_long_wavelengths": 1.68, "electronic_permittivity": 2.82, "refractive_index_at_589_nm": 1.7, "refractive_index_at_589_nm_by_polarisation": {"at 23° from a": 1.64, "along b": 1.72, "at 35° from c": 1.74}, "birefringence_at_long_wavelengths": 0.101, "birefringence_at_589_nm": 0.107, "abbe_number": 47, "onset_of_direct_absorption_at_1_per_μm_eV": 4.75, "onset_above_band_gap_eV": 0.51, "onset_of_direct_absorption_at_10_per_μm_eV": 5.5, "direct_absorption_at_589_nm_per_μm": 0, "efficiency_of_an_ideal_solar_cell_0.5_μm_thick_by_direct_absorption_percent": 0.0}, "structure": {"cell": {"a": 4.682, "b": 11.796, "c": 9.11, "beta": 101.73}, "sites": [["Cu", "2a", 0, 0, 0], ["C", "4e", 0.1835, 0.2188, 0.0435], ["C", "4e", 0.3212, 0.1718, 0.4986], ["C", "4e", 0.3282, 0.6119, 0.7704], ["O", "4e", 0.0827, 0.2154, 0.1582], ["O", "4e", 0.1822, 0.1385, 0.9498], ["N", "4e", 0.2768, 0.0108, 0.6654], ["N", "4e", 0.3237, 0.5303, 0.6709], ["N", "4e", 0.4271, 0.1001, 0.6273], ["N", "4e", 0.4294, 0.5309, 0.2868], ["H", "4e", 0.1612, 0.6752, 0.7738], ["H", "4e", 0.1579, 0.1246, 0.4194], ["H", "4e", 0.5019, 0.1917, 0.4443]], "relaxed_in": "r²SCAN+rVV10", "starting_structure": "a measured one from the Crystallography Open Database"}, "ground_state": {"method": "r²SCAN+rVV10", "program": "dft", "energy_above_hull_meV_per_atom": 303, "magnetic_order": "ferromagnetic", "kind_of_order_is_decided_in_this_method": false}, "notes_on_the_results": {"notes": ["Every transition is moved up by 2.18 eV, which makes the least direct gap 4.63 eV, as in HSE06. The band gap in HSE06 is 4.23 eV, and without a phonon or the flip of a spin nothing is absorbed between the two.", "The transition across r²SCAN+rVV10's least direct gap, at Γ, is forbidden or nearly so: its Kane energy 2|p|²/m is under 0.01 eV. The first transition at that point whose mean Kane energy is 1 eV or more lies 1.16 eV higher.", "Some polarisation reaches 1 per μm at 4.71 eV, and each has done so by 5.29 eV. But they don't all reach it at once until 5.63 eV.", "Up to 12 eV, the mean ε₂, smoothed, has peaks of 1.8 at 5.9 eV, 1.8 at 7.3 eV, 3.4 at 8.6 eV and 4.2 at 9.1 eV.", "The remaining notes are on the crystal's structure and ground state.", "Its volume ends 6% smaller than in the measured structure from which it began. The calculation leaves out thermal and zero-point expansion.", "The magnetic order is undecided, since the lowest states are too close to rank with confidence."]}, "run_times": {"this_property": ["HSE06 single point with band energies (50 atoms, 20 k-points, bands at 6 k-points, spin-polarised): 1.9 min on 16 vCPUs (AMD EPYC).", "r²SCAN+rVV10 single point with independent-particle optics, 2 runs (50 atoms, 96 k-points, spin-polarised): 98 s (1 k-point for the optics, 65 empty bands) and 33 min (120 empty bands) on 16 vCPUs (AMD EPYC).", "Together these used 9.7 vCPU-hours."]}}